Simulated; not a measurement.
{"subject": "Diffusion of one Rh adatom at a B step (with a triangular microfacet) of Re(0001)", "series": ["Adatoms at a B step (with a triangular microfacet) of Re(0001), in which the adatom changes", "Rh adatoms at a B step (with a triangular microfacet) of metals' close-packed faces, in which the substrate's metal changes"], "substrate": "The cell has Re₁₀₈ and one adatom, in 8.25 × 19.58 Å at 90°, and is 25.1 Å high. It was cut from the hcp crystal (a = 2.752 Å in r²SCAN+rVV10, and r²SCAN+rVV10's c/a of 1.618), with close-packed rows along x, and its lowest 54 atoms are held. The slab is the vicinal (1 0 -1 8) face, whose straight steps have no kinks and lie only four or five rows apart. The clean slab was relaxed in each semilocal method, also from one random shake, which found nothing lower by over 0.02 eV. No other reconstruction was tried, whatever the real face does.", "method": {"r²SCAN+rVV10": "Plane-wave PAW in the DFT code, with a cutoff of 450 eV (the middle of a smooth one), 4 × 2 k-points shifted off Γ, Gaussian smearing of 0.15 eV extrapolated to zero, and a dipole correction. Spin is collinear, with a free moment. Each site and saddle is converged to 0.03 eV/Å on DFT's own forces, and each saddle's DFT curvature along its path is negative or nearly zero, unless a doubt says otherwise. Forces had an SCF tolerance of 1e-6 eV an atom, which is looser than the default. Each energy had the default, and the program's search for lower electronic states.", "PBEsol": "Converged in the same way at its own lattice constant (-0.0%), with a cutoff of 420 eV. Its points began at r²SCAN+rVV10's, and it had no search of its own for other sites or paths.", "RPBE": "Converged in the same way at its own lattice constant (+1.2%), with a cutoff of 420 eV. r²SCAN+rVV10's points didn't give its barriers, so it had a search of its own, from those paths.", "search": "The learned potential PET-MAD-S v1.6.0, corrected to this case's 48 r²SCAN+rVV10 points, proposed the structures. From 17 unlike places it found 9 sites and traced 5 paths between sites, and 3 exchanges with one surface atom, of which DFT followed the lowest if it came within about 0.6 eV of the hops. Every energy here is DFT's, but which sites a saddle joins, and the stability of each point in other directions, rest on that corrected potential.", "left_out": "The energies have no zero-point or thermal part, and no spin–orbit coupling. The cell is neutral, and the surface has no defects but those named."}, "known_errors": ["Against 5 measured barriers along steps, r²SCAN+rVV10's median error is 35% (0.27 eV), and against 10 measured Ehrlich–Schwoebel barriers it is 0.15 eV (120% of their mean size), with 0.68 eV the worst. PBEsol's are 39% and 136%, and RPBE's 30% and 98%. Always guessing the median measured value would err by 18% and 0.05 eV (44%), so both miss our marks. It was noticed afterwards that one measured descent probably counts from a trap at the step's brink. Counted so, r²SCAN+rVV10's median error falls to 0.10 eV (85%), which still misses. Real steps have kinks, at which descent can be easier. On flat faces, mostly of metals, r²SCAN+rVV10's barriers have a median error of 26% against 87 measurements, which misses our mark of 20%.", "Against 26 measured adsorption energies of metal atoms, nearly all on metals, r²SCAN+rVV10's median error is 26% (0.53 eV; always guessing the measured median gives 15%), and it binds too strongly in 21. That misses our mark of 10%.", "A harder search from other starts, begun on another potential, was made for 7 random cases of this sort (1 slower one had not ended, and may do worse). It changed none of 27 barriers by over 0.03 eV, and 1 more had a value in only one of the searches. Rearranged structures are only met by chance, and it met one over 0.1 eV below the usual search's lowest in none of those cases.", "In 4 random cases at steps, one more layer with a finer k-mesh and more vacuum changed barriers by a mean of 0.02 eV (4% of their mean size) and at most 0.05 eV, and adsorption energies by a mean of 0.01 eV (1% or less of their mean size) and at most 0.01 eV. It changed one case's Ehrlich–Schwoebel barriers by more, from +0.09 to -0.06 eV by a hop, and from -0.07 to -0.16 by exchange. Wider terraces weren't tried. "], "meanings": "An adsorption energy is from the clean slab and the free atom, and is negative where the atom binds. The terrace's hop runs along the step, between the first and second rows behind the edge's own. A barrier for descending counts from the lowest site at the brink, or from the terrace's if the brink has none. An Ehrlich–Schwoebel barrier is the descent's saddle less that of the terrace's hop. In an exchange the adatom takes the place of an atom of the edge, and pushes it out to the step's foot. Exchange on the terrace and along the foot isn't covered, though on some (100) faces it is the terrace's easier move.", "energies_eV": {"barrier for hopping along the step's foot": {"r²SCAN+rVV10": 0.492, "PBEsol": 0.539, "RPBE": 0.441}, "barrier for descending by a hop": {"r²SCAN+rVV10": 0.444, "PBEsol": 0.486, "RPBE": 0.34}, "Ehrlich–Schwoebel barrier, by a hop": {"r²SCAN+rVV10": 0.095}, "barrier for descending by exchange": {"r²SCAN+rVV10": 0.636, "PBEsol": 0.741, "RPBE": 0.786}, "Ehrlich–Schwoebel barrier, by exchange": {"r²SCAN+rVV10": 0.286}, "energy at the step's foot, from the terrace": {"r²SCAN+rVV10": -0.745, "PBEsol": -0.768, "RPBE": -0.563}, "adsorption energy at the step's foot": {"r²SCAN+rVV10": -6.137, "PBEsol": -7.0, "RPBE": -5.46}}, "agreement_between_methods": ["The barrier for hopping along the step's foot spans 0.098 eV among these 3 methods, or 20% of their mean size.", "The adsorption energy at the step's foot spans 1.540 eV among these 3 methods, or 25% of their mean size.", "Of descent by a hop and descent by exchange, descent by a hop is lower in r²SCAN+rVV10, PBEsol and RPBE.", "They agree on the sign of each energy that more than one of them gives."], "rates_per_second": {"about": "At 25, 100, 250 and 400 °C, for crossing one copy of that saddle from the site that its barrier counts from, by transition-state theory with no tunnelling or recrossing. Every method takes r²SCAN+rVV10's prefactors, which treat the adatom alone, on a held slab, as a quantum harmonic oscillator. The prefactors haven't been checked against measurements, and an error of 0.1 eV in a barrier changes a rate 49-fold at 25 °C and 5.6-fold at 400 °C.", "hopping on the terrace": {"prefactor": "3.3e12, 3.3e12, 3.3e12, 3.3e12 (from vibrations of 3.2, 3.2 and 6.6 THz at the site, and 3.3 and 6.2 THz across the saddle)", "r²SCAN+rVV10": "4.8e4, 1.8e6, 1.1e8, 1.1e9", "PBEsol": "1.9e4, 8.5e5, 6.6e7, 7.3e8", "RPBE": "1.8e5, 5.2e6, 2.4e8, 2.0e9", "fastest_over_slowest": "9.6, 6.1, 3.6, 2.7"}, "hopping along the step's foot": {"prefactor": "1.3e12, 1.3e12, 1.3e12, 1.3e12 (from vibrations of 2.1, 2.8 and 5.7 THz at the site, and 4.7 and 5.7 THz across the saddle)", "r²SCAN+rVV10": "6.1e3, 2.9e5, 2.3e7, 2.6e8", "PBEsol": "9.8e2, 6.7e4, 8.2e6, 1.2e8", "RPBE": "4.4e4, 1.4e6, 7.2e7, 6.4e8", "fastest_over_slowest": "45, 21, 8.8, 5.4"}, "descending by a hop": {"prefactor": "2.5e12, 2.5e12, 2.5e12, 2.5e12 (from vibrations of 2.8, 3.2 and 6.6 THz at the site, and 3.6 and 6.9 THz across the saddle)", "r²SCAN+rVV10": "7.7e4, 2.5e6, 1.3e8, 1.2e9", "PBEsol": "1.5e4, 6.7e5, 5.1e7, 5.7e8", "RPBE": "4.4e6, 6.3e7, 1.3e9, 7.0e9", "fastest_over_slowest": "2.9e2, 94, 25, 12"}, "descending by exchange": {"prefactor": "3.3e12, 3.3e12, 3.3e12, 3.3e12 (assumed to be that for hopping on the terrace, so these rates may be tenfold off or more)", "r²SCAN+rVV10": "5.9e1, 8.5e3, 2.5e6, 5.7e7", "PBEsol": "9.9e-1, 3.3e2, 2.4e5, 9.3e6", "RPBE": "1.7e-1, 8.0e1, 8.8e4, 4.3e6", "fastest_over_slowest": "3.4e2, 1.1e2, 28, 13"}}, "sites_and_saddles_in_r²SCAN+rVV10": {"terrace site": {"nearest_neighbours_A": "1 Re at 2.46, 2 Re at 2.47", "distance_beyond_the_edge's_row_A": -3.87, "height_over_the_edge's_row_A": 1.97, "most_displaced_atom_of_the_slab": "Re, by 0.13 Å", "adatom's_Bader_charge_e": -0.41, "adatom's_Hirshfeld_moment_muB": 0.0, "change_in_the_work_function_eV": -0.24, "atoms_around_the_adatom_A": "Rh 0.00 0.00 0.00; Re 0.00 2.03 -1.39; Re 1.44 -0.37 -1.97; Re -1.44 -0.37 -1.97; Re 0.00 -2.64 -2.58; Re -2.77 1.97 -1.52; Re 2.77 1.97 -1.52; Re 0.00 0.92 -3.83"}, "saddle on the terrace": {"nearest_neighbours_A": "1 Re at 2.41, 1 Re at 2.44, 1 Re at 2.81", "distance_beyond_the_edge's_row_A": -3.33, "height_over_the_edge's_row_A": 2.04, "most_displaced_atom_of_the_slab": "Re, by 0.14 Å", "adatom's_Bader_charge_e": -0.37, "adatom's_Hirshfeld_moment_muB": 0.51, "cell's_moment_muB": 0.76, "change_in_the_work_function_eV": -0.25, "adatom's_rough_share_of_the_motion_along_the_path": 0.92, "atoms_around_the_adatom_A": "Rh 0.00 0.00 0.00; Re -0.96 1.53 -1.59; Re 0.56 -0.91 -2.20; Re 1.85 1.41 -1.57; Re -2.25 -0.82 -2.20; Re 0.46 3.72 -1.24; Re 3.26 -0.82 -2.25; Re -0.88 0.42 -4.05"}, "site at the brink": {"energy_over_the_terrace_site_eV": 0.115, "nearest_neighbours_A": "2 Re at 2.45, 1 Re at 2.50", "distance_beyond_the_edge's_row_A": -1.46, "height_over_the_edge's_row_A": 1.94, "most_displaced_atom_of_the_slab": "Re, by 0.12 Å", "adatom's_Bader_charge_e": -0.41, "adatom's_Hirshfeld_moment_muB": 0.0, "change_in_the_work_function_eV": -0.21, "atoms_around_the_adatom_A": "Rh 0.00 0.00 0.00; Re -1.45 -0.42 -1.93; Re 1.45 -0.42 -1.93; Re 0.00 1.96 -1.56; Re -2.77 1.85 -1.55; Re 2.78 1.85 -1.55; Re 0.00 -2.67 -2.56; Re 0.00 0.91 -3.82"}, "saddle of the descent by a hop": {"energy_over_the_terrace_site_eV": 0.559, "nearest_neighbours_A": "2 Re at 2.37", "distance_beyond_the_edge's_row_A": 0.85, "height_over_the_edge's_row_A": 1.72, "most_displaced_atom_of_the_slab": "Re, by 0.08 Å", "adatom's_Bader_charge_e": -0.37, "adatom's_Hirshfeld_moment_muB": 0.0, "change_in_the_work_function_eV": -0.14, "adatom's_rough_share_of_the_motion_along_the_path": 0.96, "atoms_around_the_adatom_A": "Rh 0.00 0.00 0.00; Re -1.43 -0.48 -1.82; Re 1.43 -0.48 -1.82; Re 0.00 -2.66 -2.32; Re 0.00 0.95 -3.57; Re 2.75 -2.71 -2.34; Re -2.75 -2.71 -2.34; Re 4.13 -0.43 -1.89"}, "saddle of the descent by exchange": {"energy_over_the_terrace_site_eV": 0.75, "nearest_neighbours_A": "1 Re at 2.40, 2 Re at 2.54", "distance_beyond_the_edge's_row_A": -0.61, "height_over_the_edge's_row_A": 1.42, "most_displaced_atom_of_the_slab": "Re, by 1.14 Å, with its neighbours 2 Re at 2.39, 1 Rh at 2.40, 1 Re at 2.85 Å", "adatom's_Bader_charge_e": -0.49, "adatom's_Hirshfeld_moment_muB": 0.0, "change_in_the_work_function_eV": -0.09, "adatom's_rough_share_of_the_motion_along_the_path": 0.36, "atoms_around_the_adatom_A": "Rh 0.00 0.00 0.00; Re 0.00 2.06 -1.23; Re -1.36 -1.36 -1.66; Re 1.36 -1.36 -1.66; Re 2.80 0.86 -1.21; Re -2.80 0.86 -1.21; Re 0.00 0.00 -3.49; Re 1.45 2.32 -3.12; Re -1.45 2.32 -3.12"}, "site at the step's foot": {"energy_over_the_terrace_site_eV": -0.745, "nearest_neighbours_A": "1 Re at 2.58, 2 Re at 2.64, 2 Re at 2.68", "distance_beyond_the_edge's_row_A": 2.43, "height_over_the_edge's_row_A": -0.04, "most_displaced_atom_of_the_slab": "Re, by 0.16 Å", "adatom's_Hirshfeld_moment_muB": 0.0, "change_in_the_work_function_eV": -0.08, "atoms_around_the_adatom_A": "Rh 0.00 0.00 0.00; Re 0.00 -1.02 -2.37; Re -1.40 1.34 -1.79; Re 1.40 1.34 -1.79; Re -1.39 -2.24 -0.51; Re 1.39 -2.24 -0.51; Re -2.76 -0.98 -2.23; Re 2.77 -0.98 -2.23; Re 0.00 3.66 -1.35; Re 0.00 1.05 -4.06"}, "saddle along the step's foot": {"energy_over_the_terrace_site_eV": -0.254, "nearest_neighbours_A": "1 Re at 2.42, 1 Re at 2.46, 2 Re at 2.82", "distance_beyond_the_edge's_row_A": 2.31, "height_over_the_edge's_row_A": 0.09, "most_displaced_atom_of_the_slab": "Re, by 0.11 Å", "adatom's_Bader_charge_e": -0.31, "adatom's_Hirshfeld_moment_muB": 0.0, "change_in_the_work_function_eV": -0.09, "adatom's_rough_share_of_the_motion_along_the_path": 0.89, "atoms_around_the_adatom_A": "Rh 0.00 0.00 0.00; Re 0.00 -2.34 -0.62; Re 0.00 1.53 -1.93; Re 1.36 -0.83 -2.33; Re -1.36 -0.83 -2.33; Re 2.77 -2.19 -0.59; Re -2.77 -2.19 -0.59; Re 2.75 1.51 -1.98; Re -2.75 1.51 -1.98"}}, "clean_surface": {"work_function_eV": {"r²SCAN+rVV10": 4.77, "PBEsol": 4.76, "RPBE": 4.51}}, "free_atom": {"moment_muB": {"r²SCAN+rVV10": 3.0, "PBEsol": 3.0, "RPBE": 3.0}}, "run_times": ["r²SCAN+rVV10 relaxation of a bulk metal in the DFT code (2 atoms): 15 s on 8 vCPUs (AMD EPYC).", "r²SCAN+rVV10 relaxation of a clean slab (108 atoms): 2,513 s on 16 vCPUs (AMD EPYC 9755).", "search for sites and paths on the learned potential PET-MAD-S v1.6.0 (109 atoms): 674 s on 8 vCPUs (Intel Xeon).", "r²SCAN+rVV10 single points that steer the search in the DFT code, 7 runs (109 atoms): 21 to 30 s each on one H100.", "search for sites and paths on the learned potential PET-MAD-S v1.6.0, corrected to the DFT points so far, 6 runs (109 atoms): 308 to 979 s each on 8 vCPUs (AMD EPYC, Intel Xeon).", "r²SCAN+rVV10 points that settle a minimum, and its search for lower states, in the DFT code, 4 runs (109 atoms): 72 to 91 s each on one H100.", "r²SCAN+rVV10 points that settle a saddle, and its search for lower states, in the DFT code, 5 runs (109 atoms): 78 to 144 s each on one H100.", "r²SCAN+rVV10 single point of a clean slab, with the search for lower states, in the DFT code (108 atoms): 2,092 s on 16 vCPUs (AMD EPYC 9755).", "r²SCAN+rVV10 states of a free atom in the DFT code (1 atoms): 35 s on 8 vCPUs (AMD EPYC).", "r²SCAN+rVV10 single points for the adatom's vibrations in the DFT code, 6 runs (109 atoms): 33 to 61 s each on one H100.", "PBEsol relaxation of a bulk metal in the DFT code (2 atoms): 9 s on 8 vCPUs (AMD EPYC).", "PBEsol relaxation of a clean slab, 2 runs (108 atoms): 116 to 790 s each on 16 vCPUs (AMD EPYC, AMD EPYC 9755).", "PBEsol single point of a clean slab, with the search for lower states, in the DFT code (108 atoms): 512 s on 16 vCPUs (AMD EPYC).", "PBEsol states of a free atom in the DFT code (1 atoms): 15 s on 8 vCPUs (AMD EPYC).", "PBEsol points that settle a minimum, and its search for lower states, in the DFT code, 3 runs (109 atoms): 44 to 49 s each on one H100.", "PBEsol points that settle a saddle, and its search for lower states, in the DFT code, 5 runs (109 atoms): 54 to 146 s each on one H100.", "RPBE relaxation of a bulk metal in the DFT code (2 atoms): 8 s on 8 vCPUs (AMD EPYC).", "RPBE relaxation of a clean slab, 2 runs (108 atoms): 121 to 845 s each on 16 vCPUs (AMD EPYC, AMD EPYC 9755).", "RPBE single point of a clean slab, with the search for lower states, in the DFT code (108 atoms): 647 s on 16 vCPUs (AMD EPYC).", "RPBE states of a free atom in the DFT code (1 atoms): 13 s on 8 vCPUs (AMD EPYC).", "RPBE points that settle a minimum, and its search for lower states, in the DFT code, 4 runs (109 atoms): 55 to 58 s each on one H100.", "RPBE points that settle a saddle, and its search for lower states, in the DFT code, 5 runs (109 atoms): 52 to 110 s each on one H100.", "RPBE single points that steer the search in the DFT code, 3 runs (109 atoms): 19 to 27 s each on one H100.", "search for sites and paths on the learned potential PET-MAD-S v1.6.0, corrected to the DFT points so far (109 atoms): 654 s on 16 vCPUs (AMD EPYC)."]}